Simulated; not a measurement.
{"formula": "TiNbAu4", "space_group": "P4/mmm", "property": "Bader charges", "method": {"name": "r²SCAN, with Bader's analysis of the density", "program": "our DFT code", "known_error": "In our tests on over 100 crystals, our DFT code's and VASP's mean charges of an element differed by 0.01 e in the median, and by about 0.3 e at most, in perchlorates, where our DFT code's match a calculation with all the electrons."}, "notes": ["Sites are numbered by element in the order of the structure's list, and are given only where an element's atoms differ by 0.05 e or more.", "A Bader charge is not an oxidation state: in a salt it's usually smaller, and in an alloy it also counts how the atoms share the space.", "Our own script averages the atoms' charges, and gives any maximum of the density on a bond between two like atoms of a non-metal or metalloid to those atoms.", "Electrons between the atoms, as in an electride, count as an atom's unless the density has a maximum there.", "The values leave out spin–orbit coupling.", "The remaining notes are on the crystal's structure and ground state.", "r²SCAN can give a metal moments that are too large, or that the real one lacks, and can choose the wrong order."], "caution": "The crystal's structure or ground state is in some doubt; see the notes after the results.", "values": {"mean_charges_e": {"Ti": 1.43, "Nb": 1.17, "Au": -0.65}, "charges_of_unlike_sites_e": {"Au1": -0.59, "Au2": -0.72}, "mean_basin_volumes_Å3": {"Ti": 10.3, "Nb": 14.1, "Au": 19.9}}, "structure": {"cell": {"a": 2.956, "c": 11.901}, "sites": [["Ti", "1a", 0, 0, 0], ["Nb", "1d", 0.5, 0.5, 0.5], ["Au", "2g", 0, 0, 0.3351], ["Au", "2h", 0.5, 0.5, 0.1563]], "relaxed_in": "r²SCAN", "starting_structure": "a calculated one from the Alexandria database"}, "ground_state": {"method": "r²SCAN", "program": "our DFT code", "energy_above_hull_meV_per_atom": 68, "magnetic_order": "ferromagnetic", "kind_of_order_is_decided_in_this_method": false}, "notes_on_the_results": {"notes": ["The remaining notes are on the crystal's structure and ground state.", "The magnetic order is undecided, since the lowest states are too close to rank with confidence."]}, "run_times": {"this_property": ["Our DFT code, r²SCAN single point with Bader charges (6 atoms, 1,152 k-points, spin-polarised): 71 s on 4 vCPUs (Intel Xeon)."]}}